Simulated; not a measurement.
{"formula": "Mg2TeS", "space_group": "I-42d", "property": "electronic permittivity and Born charges", "method": {"name": "HSE06 perturbation theory, with the ions held, on the structure from r²SCAN+rVV10", "program": "dft", "known_error": "In our tests of HSE06 on 19 crystals without moments, the electronic permittivity was typically 2% from the measured one, and at worst 35% too low."}, "notes": ["Those differ slightly, which adds to the error of any difference between the runs, and can by itself fail a check.", "The indices and the reflectance, at normal incidence, hold well below the gap and above the vibrations, and the polarisability is by Clausius and Mossotti's relation. A single permittivity is a mean over directions, and the single index and the reflectance follow from the mean electronic permittivity. The principal indices are listed lowest first, and the birefringence is their spread.", "Tensors have x along a and y in the plane of a and b, and a Born tensor is that of the atom at its site's listed position, with a row for each direction of the field.", "The structure's stability wasn't tested in HSE06.", "The values leave out spin–orbit coupling.", "The remaining notes are on the crystal's structure and ground state.", "The gap in r²SCAN+rVV10 is typically 20 to 30% too narrow, by our tests.", "With spin–orbit coupling a gap in r²SCAN+rVV10 is usually too narrow, so it needn't be nearer the real one than the gap without."], "caution": "Some of these results are doubtful; see the notes after them.", "structure": {"cell": {"a": 6.052, "c": 11.97}, "sites": [["Mg", "8d", 0.2935, 0.25, 0.125], ["Te", "4a", 0, 0, 0], ["S", "4b", 0, 0, 0.5]], "relaxed_in": "r²SCAN+rVV10", "starting_structure": "a calculated one from the Alexandria database"}, "values": {"electronic_permittivity": 4.47, "refractive_index": 2.12, "principal_refractive_indices": [2.113, 2.113, 2.119], "birefringence": 0.006, "reflectance_below_the_gap": 0.128, "electronic_polarisability_Å3_per_formula_unit": 14.0, "electronic_permittivity_tensor": [[4.47, 0, 0], [0, 4.47, 0], [0, 0, 4.49]], "born_charges_e": [{"site": "Mg", "mean": 1.95, "tensor": [[2.0, 0, 0], [0, 1.93, 0.06], [0, 0.08, 1.92]]}, {"site": "Te", "mean": -1.74, "tensor": [[-1.79, 0.06, 0], [-0.06, -1.79, 0], [0, 0, -1.66]]}, {"site": "S", "mean": -2.16, "tensor": [[-2.15, -0.06, 0], [0.06, -2.15, 0], [0, 0, -2.18]]}]}, "ground_state": {"method": "r²SCAN+rVV10", "program": "dft", "energy_above_hull_meV_per_atom": 55, "magnetic_order": "none"}, "notes_on_the_results": {"notes": ["The field's k-mesh was a little too coarse. So HSE06's response is corrected by two thirds of the change that r²SCAN shows from that mesh to a converged one, since HSE06's electronic permittivity changed by about that share in our tests. Uncorrected, the mean electronic permittivity is 4.35.", "The remaining notes are on the crystal's structure and ground state.", "Learned potentials relaxed some other structures of this formula and put them higher, and DFT didn't calculate them, so one may still be lower."]}, "run_times": {"this_property": ["HSE06 single point (8 atoms, 16 k-points): 11 s on 16 vCPUs (AMD EPYC).", "HSE06 DFPT permittivity and Born charges with their ground state (8 atoms, 16 k-points): 5.3 min on 16 vCPUs (AMD EPYC).", "r²SCAN DFPT permittivity and Born charges with their ground state (8 atoms, 16 k-points): 58 s on 4 vCPUs (AMD EPYC).", "r²SCAN DFPT permittivity and Born charges with their ground state (8 atoms, 75 k-points, further k-points of its own for the field's response): 27 s on 4 vCPUs (Intel Xeon 6975P-C).", "Together these used 93 vCPU-minutes."]}}